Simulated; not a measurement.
{"formula": "Mn6Co5Rh", "space_group": "Immm", "property": "Bader charges", "method": {"name": "r²SCAN, with Bader's analysis of the density", "program": "our DFT code", "known_error": "In our tests on over 100 crystals, our DFT code's and VASP's mean charges of an element differed by 0.01 e in the median, and by about 0.3 e at most, in perchlorates, where our DFT code's match a calculation with all the electrons."}, "notes": ["Sites are numbered by element in the order of the structure's list, and are given only where an element's atoms differ by 0.05 e or more.", "A Bader charge is not an oxidation state: in a salt it's usually smaller, and in an alloy it also counts how the atoms share the space.", "Our own script averages the atoms' charges, and gives any maximum of the density on a bond between two like atoms of a non-metal or metalloid to those atoms.", "Electrons between the atoms, as in an electride, count as an atom's unless the density has a maximum there.", "The remaining notes are on the crystal's structure and ground state.", "r²SCAN puts the magnetic metals Cr, Fe and Co too low in energy beside many of their compounds, so one that has been made can seem unstable, most of all where that element is among its competing phases.", "r²SCAN can give a metal moments that are too large, or that the real one lacks, and can choose the wrong order.", "r²SCAN's large moments on Mn made several metals' volumes over 5% too large in our tests."], "structure": {"cell": {"a": 4.068, "b": 5.757, "c": 12.2}, "sites": [["Mn", "4g", 0, 0.2401, 0], ["Mn", "8l", 0, 0.2547, 0.3298], ["Co", "2b", 0, 0.5, 0.5], ["Co", "4i", 0, 0, 0.1672], ["Co", "4j", 0.5, 0, 0.3342], ["Rh", "2c", 0.5, 0.5, 0]], "relaxed_in": "r²SCAN", "starting_structure": "a calculated one from the Alexandria database"}, "values": {"mean_charges_e": {"Mn": 0.53, "Co": -0.44, "Rh": -0.99}, "charges_of_unlike_sites_e": {"Co1": -0.42, "Co2": -0.48, "Co3": -0.41}, "mean_basin_volumes_Å3": {"Mn": 10.5, "Co": 12.6, "Rh": 16.7}}, "ground_state": {"method": "r²SCAN", "program": "our DFT code", "energy_above_hull_meV_per_atom": 76, "magnetic_order": "ferromagnetic"}, "run_times": {"this_property": ["Our DFT code, r²SCAN single point with Bader charges (12 atoms, 576 k-points, spin-polarised): 65 s on 16 vCPUs (Intel Xeon)."]}}